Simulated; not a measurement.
{"formula": "Cu2CdSiSe2S2", "space_group": "C2", "property": "point defect", "of": {"defect": "Sm on Cd's site"}, "method": {"name": "HSE06 supercell at one k-point, with the atoms held where r²SCAN left them after a search in PBEsol, and corrected for its size, with the 4f electrons of Sm held in the core, as many as Sm³⁺ has", "program": "VASP 6.6.1, with our DFT code for the band gap and the permittivities, and pydefect 0.10.1 for the correction", "known_error": "This sort of defect wasn't checked systematically, but donors' levels deeper than 0.1 eV were 0.3 eV from measured ones on average, and anion vacancies' 0.5 eV; any level at which the 4f shell of Sm gains or loses an electron is missing, and so is any charge that needs one."}, "notes": ["Charges from +1 to −1 were calculated, in a supercell of 48 atoms whose images lie 10.3 Å apart. There, at one mean-value k-point, away from Γ, VASP relaxed twelve defect structures with PBEsol, and then, with r²SCAN, the best at each charge that the defect held. A relaxation stops, often at its first step in the second functional, once it is predicted to gain under 4 meV more in the first or 8 meV in the second, and that gain is counted. One that runs out of steps may have up to 50 meV left. The size correction (after Kumagai and Oba) uses a static permittivity of 9.6 to 10.7 by axis.", "Only the nearest neighbours are listed, so longer bonds may be left out.", "A shallow level's depth isn't the hybrid's own, since the model takes its mass and permittivity from the study in r²SCAN.", "The remaining notes are on the crystal's structure and ground state.", "r²SCAN puts Cu's and Ag's filled d levels too high, so such a compound's gap is typically 0.6 to 1.1 eV too narrow, and can close."], "values": {"host_band_gap_eV": 1.86, "stable_charges": [1, 0], "transition_levels": [{"charges": "+1/0", "above_valence_band_eV": 1.84, "below_conduction_band_eV": 0.02, "kind": "shallow donor"}]}, "structure": {"cell": {"a": 11.878, "b": 5.59, "c": 5.598, "beta": 117.18}, "sites": [["Cu", "4c", 0.2504, 0, 0.2791], ["Cd", "2a", 0, 0.4972, 0], ["Si", "2b", 0, 0.018, 0.5], ["Se", "4c", 0.1342, 0.7866, 0.8546], ["S", "4c", 0.1269, 0.2277, 0.4059]], "relaxed_in": "r²SCAN", "starting_structure": "a calculated one from the Open Quantum Materials Database"}, "ground_state": {"method": "r²SCAN", "program": "our DFT code", "energy_above_hull_meV_per_atom": 12, "magnetic_order": "none"}, "notes_on_the_results": {"notes": ["VASP then ran HSE06 on four of the defect's structures and on the perfect cell, with the atoms held. Those are the states that were stable in r²SCAN or might become so, and the hybrid hasn't tested any other charge. The valence-band top is the perfect cell's highest level, moved by r²SCAN's step from its k-point to the true top, and the gap of 1.9 eV is HSE06's by our DFT code.", "As the Fermi level rises through the gap, the defect's charge goes from +1 to 0. (+1/0) is shallow: no deeper state of its electron was found, and a hydrogen-like model with a calculated band mass of 0.18 free-electron masses binds it by roughly 0.023 eV. No negative state was found to be stable in the gap (though the crossing (+1/−1) lies only 0.16 eV inside the conduction band).", "Counting from the valence-band top, the study from r²SCAN's energies, in the same gap, has (+1/0) shallow, about 0.023 eV from the conduction-band bottom by a hydrogen-like model.", "At a charge of +1, it has 2 S at 2.66 to 2.71 Å, 3 Se at 2.77 to 3.39 Å and 1 Cu at 3.23 Å, where Cd had 2 S at 2.56 Å and 2 Se at 2.65 Å, and lies 0.7 Å off the site.", "The 4f electrons of Sm are held in the core, so any band edge, level or trapping that they would bring is left out. At a charge of −1 the extra electrons spread widely from each of the search's usual starting structures that settled in PBEsol, whose conduction band lies too low. So four distorted starting structures were relaxed again at a k-point where that band lies 0.46 eV higher. The lowest structure that kept those electrons localised was relaxed in r²SCAN at the usual k-point, and kept them there too."]}, "run_times": {"this_property": ["Our DFT code, r²SCAN single point (8 atoms, 60 k-points): 9 s on 4 vCPUs (Intel Xeon 6975P-C).", "Our DFT code, HSE06 single point with band energies (8 atoms, 5×5×5 k-mesh, bands at 2 k-points): 2.1 min on 16 vCPUs (AMD EPYC).", "Our DFT code, r²SCAN single point with band energies (8 atoms, 128 k-points, bands at 4 k-points): 16 s on 4 vCPUs (AMD EPYC).", "Our DFT code, r²SCAN DFPT Γ-point phonons, permittivity and Born charges with their ground state (8 atoms, 128 k-points, 363-point k-mesh for the density and further k-points of its own for the field's response): 6.0 min on 4 vCPUs (Intel Xeon 6975P-C).", "pydefect, finite-size charge corrections, 16 runs: 2 to 4 s each on 4 vCPUs, summing to 45 s.", "Its runs, timed or not, include those on the perfect crystal, and the semilocal search for the defect's structures."]}}